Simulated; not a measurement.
{"formula": "Be4Si2O7(OH)2", "space_group": "Cmc2_1", "property": "relaxed structure and ground state", "method": {"name": "r²SCAN", "program": "dft", "in_general": "The crystal is relaxed with density functional theory in a plane-wave PAW code, using r²SCAN, a meta-GGA functional, with spin. DFT starts from a learned potential's guess (PET-MAD or PET-OMat) where that lies near the starting structure, and from the starting structure too where the guess goes far. A few collinear magnetic orders are tried wherever a moment survives, and the relaxation keeps the starting symmetry unless such an order lowers it. All this is at 0 K, for perfectly ordered crystals, without zero-point energy, spin–orbit coupling, a Hubbard U or long-range dispersion forces."}, "values": {"volume_Å3_per_atom": 8.89, "density_g_per_cm3": 2.62, "formation_energy_eV_per_atom": -2.672, "cohesive_energy_eV_per_atom": 5.89, "band_gap_eV": 6.62, "least_direct_gap_eV": 6.8, "magnetic_order": "none"}, "structure": {"cell": {"a": 8.703, "b": 15.224, "c": 4.564}, "sites": [["Be", "8b", 0.1723, 0.0528, 0], ["Be", "8b", 0.1737, 0.2797, 0.4949], ["H", "4a", 0, 0.1336, 0.7932], ["H", "4a", 0, 0.1997, 0.2804], ["Si", "8b", 0.1749, 0.3859, 0.9966], ["O", "4a", 0, 0.089, 0.9438], ["O", "4a", 0, 0.2439, 0.433], ["O", "4a", 0, 0.4159, 0.9345], ["O", "8b", 0.2065, 0.2905, 0.8448], ["O", "8b", 0.2085, 0.0429, 0.3499], ["O", "8b", 0.2098, 0.3757, 0.345]], "relaxed_in": "r²SCAN", "starting_structure": "a measured one from the Crystallography Open Database", "before_relaxation": {"space_group": "Cmc2_1", "cell": {"a": 8.713, "b": 15.268, "c": 4.568}, "sites": [["Be", "8b", 0.1726, 0.0525, 0], ["Be", "8b", 0.1736, 0.2798, 0.4947], ["H", "4a", 0, 0.1325, 0.7968], ["H", "4a", 0, 0.2006, 0.2641], ["Si", "8b", 0.1749, 0.3859, 0.9978], ["O", "4a", 0, 0.0876, 0.9416], ["O", "4a", 0, 0.2447, 0.4315], ["O", "4a", 0, 0.4153, 0.9354], ["O", "8b", 0.2062, 0.2909, 0.845], ["O", "8b", 0.2095, 0.043, 0.3503], ["O", "8b", 0.2101, 0.3757, 0.3438]]}}, "measured": ["Measured at an unlisted temperature: a = 8.713 Å, b = 15.268 Å and c = 4.568 Å (Downs and Ross, American Mineralogist 72, 979, 1987; COD 9001104). The relaxed volume is 0.5% smaller. In the measured cell, the relaxed fractional coordinates put every atom within 0.08 Å of its measured place."], "notes_on_the_results": {"notes": ["Relaxed Be₄Si₂O₇(OH)₂: space group Cmc2_1, 34 atoms in the primitive cell, 8.89 Å³ per atom, 2.62 g/cm³", "Neighbours: Be1 and Be2 have 4 O at 1.62 to 1.65 Å [BeO₄ tetrahedron, angles 106 to 114°]. H1 and H2 have 1 O at 0.97 Å, and face 1 O at 2.28 to 2.35 Å (O–H···O 176 to 179°). Si has 4 O (1 at 1.61 and 3 at 1.63 Å) [SiO₄ tetrahedron]. O1 and O2 have 1 H at 0.97 Å and 2 Be at 1.62 to 1.63 Å (Be–O–Be 136°). O3 has 2 Si at 1.61 Å (141° apart). O4, O5 and O6 have 2 Be at 1.63 to 1.65 Å and 1 Si at 1.63 Å. The shortest Be–Si distance is 2.79 Å, Be–Be 2.79 Å and Si–Si 3.05 Å.", "Formation energy: −2.672 eV per atom, from hcp Be (space group P6_3/mmc), H₂ molecules, Si (space group Fd-3m) and O₂ molecules.", "Magnetism: no moments survive from a start with parallel spins.", "Band gap (r²SCAN): 6.62 eV, indirect, from a point near k = (0.5, 0.03, 0.4) to Γ. The least direct gap is 6.80 eV, at Γ. Here k is in the reciprocal axes of the conventional cell."]}, "run_times": {"this_calculation": ["The learned potential PET-MAD, first guess at the structure, which DFT may not use (34 atoms): 13 s on 4 vCPUs (AMD EPYC).", "r²SCAN single point (34 atoms, 32 k-points, spin-polarised): 18 s on 4 vCPUs (AMD EPYC).", "r²SCAN single point (34 atoms, 120 k-points): 11 s on 16 vCPUs (AMD EPYC).", "r²SCAN relaxation (34 atoms, 32 k-points, 4 steps): 10 s on 16 vCPUs (AMD EPYC).", "r²SCAN single point with band energies, 3 runs (34 atoms, 32 k-points): from 8 s (bands at 15 k-points) to 13 s (bands at 58 k-points) on 16 vCPUs (AMD EPYC), summing to 31 s.", "Together these used 16 vCPU-minutes."]}}